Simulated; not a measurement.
{"formula": "AgAlSi3O8", "space_group": "P-1", "property": "large polarons", "method": {"name": "r²SCAN, by Fröhlich's model and Feynman's solution of it, from the band masses, the Born charges and the vibrations at Γ", "program": "dft", "known_error": "In our tests on six simple semiconductors and halides, the electrons' coupling lay within 20% of the value that follows from measurements in five (listed by Devreese, arXiv:cond-mat/0004497) and was half of it in CuCl (whose measured phonon we took from memory), and holes, edges of d or f bands and compounds of Pb, Bi or Po weren't tested."}, "notes": ["Masses are in electron masses, at the polar phonons' energy from each band edge, and α is the Fröhlich coupling. The model leaves out short-range forces, which can trap a carrier whatever its α.", "Here k is in the reciprocal vectors of the cell that is given.", "The remaining notes are on the crystal's structure and ground state.", "r²SCAN puts Cu's and Ag's filled d levels too high, so such a compound's gap is typically 0.8 to 1.5 eV too narrow, and can close."], "caution": "Some of these results are doubtful; see the notes after them.", "structure": {"cell": {"a": 7.18, "b": 7.504, "c": 7.762, "alpha": 114.36, "beta": 108.44, "gamma": 99.65}, "sites": [["Ag", "2i", 0.1583, 0.2852, 0.2653], ["Al", "2i", 0.2044, 0.8412, 0.1758], ["Si", "2i", 0.24, 0.1877, 0.8182], ["Si", "2i", 0.3094, 0.5874, 0.8043], ["Si", "2i", 0.3629, 0.8064, 0.5649], ["O", "2i", 0.0379, 0.1293, 0.8571], ["O", "2i", 0.1804, 0.703, 0.9202], ["O", "2i", 0.2264, 0.339, 0.7166], ["O", "2i", 0.262, 0.9798, 0.6606], ["O", "2i", 0.2812, 0.7174, 0.3182], ["O", "2i", 0.2783, 0.6095, 0.5969], ["O", "2i", 0.3855, 0.0952, 0.3071], ["O", "2i", 0.4433, 0.3113, 0.0425]], "relaxed_in": "r²SCAN", "starting_structure": "a calculated one from the Materials Project"}, "values": {"electron_frohlich_coupling": 3.06, "electron_polaron_binding_meV": 163, "electron_polaron_mass_m_e": 1.0, "hole_frohlich_coupling": 16.4, "hole_polaron_binding_meV": null, "hole_polaron_mass_m_e": null, "mean_longitudinal_polar_phonon_meV": 51}, "ground_state": {"method": "r²SCAN", "program": "dft", "energy_above_hull_meV_per_atom": 16, "magnetic_order": "none"}, "notes_on_the_results": {"notes": ["ε∞ is 2.61 and ε₀ is 6.18, and 1/ε∞ − 1/ε₀, as a mean over directions, is 0.219. The longitudinal polar modes that screen most lie between 7 and 150 meV. One mean stands for them only roughly.", "Electrons, at Γ: the conductivity mass is 0.54, and α uses ⟨√m⟩² = 0.54. Summed over the polar modes, α is 3.06, and with a mean phonon of 51 meV the length √(ħ/2mω) is 11.8 Å. The polaron is bound by 163 meV, and its mass is 1.0.", "Holes, at the zone-boundary point k = (0.5, 0, 0): the conductivity mass is 12, and α uses ⟨√m⟩² = 16. Summed over the polar modes, α is 16.44, and with a mean phonon of 51 meV the length √(ħ/2mω) is 2.2 Å. The polaron is bound by 1620 meV, and its mass is 49000. With the band's anisotropy, the coupling is taken to add to the polaron's mass as α = 21.78 would in a round band. By direction and band, the masses run from about 5.2 to 60 or more, so one mass stands for them only roughly. The polaron's binding and mass count as no value, since so strongly coupled a carrier may well trap itself and hop, which a large polaron's model doesn't describe."]}, "run_times": {"this_property": ["r²SCAN DFPT Γ-point phonons, permittivity and Born charges with their ground state (26 atoms, 36 k-points, further k-points of its own for the field's response): 2.9 min on 16 vCPUs (Intel Xeon).", "r²SCAN single point with band energies, 2 runs (26 atoms, 36 k-points, bands at 189 k-points): 21 to 25 s each on 16 vCPUs (Intel Xeon).", "Together these used 58 vCPU-minutes."]}}